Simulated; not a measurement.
{"formula": "AuBr", "space_group": "I4_1/amd", "property": "electric field gradients and quadrupole couplings", "method": {"name": "r²SCAN+rVV10", "program": "dft", "known_error": "These runs use's own PAW data, which differ from the ground state's."}, "notes": ["The gradients are for atoms at rest. Vzz is the tensor's principal value of largest size. A coupling is the size of eQVzz/h, for the isotope's tabulated quadrupole moment Q (Stone, IAEA, INDC(NDS)-0833, 2021).", "Spin–orbit coupling is left out, which can move the gradients at and beside Au. In our tests it moved some heavy elements' by next to nothing, and Bi's in Bi₂Se₃ by over half.", "The remaining notes are on the crystal's structure and ground state.", "A real form can lie above another if it is made at high pressure or temperature. DFT can also misrank two forms, as r²SCAN puts rutile above anatase, and hcp Co above bcc.", "In our tests on compounds of Rh, Ir, Pd, Pt or Au with oxygen or a halogen, the gap in r²SCAN+rVV10 was typically 30 to 50% narrower than HSE06's, which may itself be too wide.", "With spin–orbit coupling a gap in r²SCAN+rVV10 is usually too narrow, so it needn't be nearer the real one than the gap without."], "values": {"sites": {"Au": {"Vzz_1e21_V_per_m2": -32.4, "asymmetry": 0.04, "Vzz_axis": "towards a neighbouring Br", "isotope": "197Au", "quadrupole_coupling_size_MHz": 429, "highest_NQR_line_MHz": 215}, "Br": {"Vzz_1e21_V_per_m2": -40.8, "asymmetry": 0.13, "isotope": "79Br", "quadrupole_coupling_size_MHz": 304, "highest_NQR_line_MHz": 153}}}, "structure": {"origin_choice": 2, "cell": {"a": 6.946, "c": 9.143}, "sites": [["Au", "8c", 0, 0, 0], ["Br", "8e", 0, 0.25, 0.1848]], "relaxed_in": "r²SCAN+rVV10", "starting_structure": "a measured one from the Crystallography Open Database"}, "ground_state": {"method": "r²SCAN+rVV10", "program": "dft", "energy_above_hull_meV_per_atom": 34, "magnetic_order": "none"}, "notes_on_the_results": {"notes": ["Among the atoms of Au, Vzz lies along 4 different directions.", "By Löwdin's projections in the DFT code, Au's d orbitals hold 9.75 electrons, and dxy + dx²−y² − (dxz + dyz)/2 − dz² is +0.20, with z along the axis of Vzz. These counts move charge from anions to cations, so they compare only between sites with like neighbours, and to about 0.03 electron. A positive imbalance makes Vzz more positive, but uneven p orbitals, which aren't counted, often outweigh it.", "The gradient at Au is less sure than the known error says. Those of linear gold(I) were 11 to 38% too small, and those of square-planar gold(III) up to 1.9 mm/s off, most of all where the measured one is near zero.", "The remaining notes are on the crystal's structure and ground state.", "Another structure of this formula, a measured one (COD 1510610) in space group P4_2/ncm, lies 25 meV per atom below the crystal."]}, "run_times": {"this_property": ["r²SCAN+rVV10 single point with electric field gradients (8 atoms, 192 k-points): 13 s on 4 vCPUs (Intel Xeon).", "r²SCAN+rVV10 single point (8 atoms, 192 k-points): 14 s on 4 vCPUs (AMD EPYC).", "Together these used 1.8 vCPU-minutes."]}}